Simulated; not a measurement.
{"formula": "Li6PbI8", "space_group": "Fm-3m", "property": "relaxed structure and formation energy", "method": {"name": "r²SCAN+rVV10", "program": "dft"}, "notes": ["A learned potential took the relaxation's first steps, and DFT finished it. No distortion of lower symmetry was looked for, except any that an order of spins or orbitals brings, so the crystal may be unstable against one.", "The values with spin–orbit coupling rest on a further run, with no atom moved. All the others leave it out. In our tests on four compounds of Pb, formation energies lay 0.12 eV per atom below measured enthalpies on average without the coupling, and 0.03 below with it.", "The hull is built from a list of measured and predicted phases of these elements, in the same method. Most of those were relaxed by a learned potential and then loosely by DFT, which in a few left the potential's cell as it was.", "Without spin–orbit coupling, which lowers free atoms of Tl, Pb, Bi and Po, the cohesive energy is too high.", "A label such as I1 counts that element's sites, in the structure's order.", "The formation energy is relative to bcc Li, fcc Pb and solid I₂.", "Our list of phases has no other structure of this formula, so none was compared.", "Without spin–orbit coupling, the gap in r²SCAN+rVV10 of a halide of Tl or Pb is typically about 10% too narrow.", "With spin–orbit coupling a gap in r²SCAN+rVV10 is usually too narrow, so it needn't be nearer the real one than the gap without."], "structure": {"cell": {"a": 12.132}, "sites": [["Li", "24d", 0, 0.25, 0.25], ["Pb", "4a", 0, 0, 0], ["I", "8c", 0.25, 0.25, 0.25], ["I", "24e", 0.2608, 0, 0]], "relaxed_in": "r²SCAN+rVV10", "before_relaxation": {"source": "a calculated one from the Alexandria database", "space_group": "Fm-3m", "cell": {"a": 12.264}, "sites": [["Li", "24d", 0, 0.25, 0.25], ["Pb", "4a", 0, 0, 0], ["I", "8c", 0.25, 0.25, 0.25], ["I", "24e", 0.2601, 0, 0]]}}, "values": {"formation_energy_eV_per_atom": -1.223, "energy_above_hull_meV_per_atom": 15, "cohesive_energy_eV_per_atom": 2.85, "band_gap_eV": 3.31, "gap_is_direct": false, "least_direct_gap_eV": 3.65, "density_g_per_cm3": 4.7, "volume_Å3_per_atom": 29.76, "magnetic_order": "none", "formation_energy_with_spin_orbit_eV_per_atom": -1.194, "band_gap_with_spin_orbit_eV": 2.73, "least_direct_gap_with_spin_orbit_eV": 3.13, "dimensions_of_bonding": 3, "is_polar": false, "nearest_neighbours_Å": {"Li–I": 3.03, "Pb–I": 3.16}, "neighbours": {"Li": "6 I (2 at 3.03 and 4 at 3.04 Å) [LiI₆ octahedron, angles 85 to 95°]", "Pb": "6 I at 3.16 Å [PbI₆ octahedron]", "I1": "6 Li at 3.03 Å", "I2": "4 Li at 3.04 Å and 1 Pb at 3.16 Å"}, "lowest_mixture_of_other_formulas": [{"formula": "LiI", "space_group": "Fm-3m", "share_of_atoms": 0.8, "formation_energy_eV_per_atom": -1.365, "structure_is_from": "the Materials Project"}, {"formula": "PbI2", "space_group": "P6_3mc", "share_of_atoms": 0.2, "formation_energy_eV_per_atom": -0.732, "structure_is_from": "the Materials Project"}], "energy_above_that_mixture_meV_per_atom": 15}, "notes_on_the_results": {"notes": ["Through its 6 I, Li shares edges with 8 Li and 2 Pb, and corners with 6 Li (Li–I–Li 175 to 180°). Through its 6 I, Pb shares edges with 12 Li.", "No moments survive from a start with parallel spins.", "The band gap is indirect, from W to L. The least direct gap lies at L."], "on_the_method": {"known_error": "On compounds with a large volume per atom in our tests, it missed measured formation enthalpies by 0.06 eV per atom and volumes by 1.7% on average. Its competing phases and elements may have used any of our builds. Put on one zero, their energies agreed within 0.13 meV per atom in nine of ten, but about one magnetic run in fifty ended in another state."}}, "run_times": {"relaxation_and_ground_state": ["The learned potential PET-MAD, first guess at the structure, which DFT may not use (15 atoms): 11 s on 4 vCPUs (AMD EPYC).", "r²SCAN+rVV10 single point, 3 runs (15 atoms): from 8 s (16 k-points) to 16 s (5×5×5 k-mesh) on 4 vCPUs (Intel Xeon), summing to 37 s.", "r²SCAN+rVV10 relaxation (15 atoms, 3×3×3 k-mesh, 5 steps): 16 s on 4 vCPUs (Intel Xeon).", "r²SCAN+rVV10 single point with band energies, 2 runs (15 atoms, 3×3×3 k-mesh): 6 s (bands at 22 k-points) and 10 s (bands at 21 k-points) on 16 vCPUs (Intel Xeon).", "r²SCAN+rVV10 single point with band energies (15 atoms, 3×3×3 k-mesh, bands at 7 k-points): 11 s on 4 vCPUs (Intel Xeon).", "r²SCAN+rVV10+SOC single point with band energies, 2 runs (15 atoms, 16 k-points): 13 s (bands at 10 k-points) and 21 s (with a search for the band edges over many further k-points) on 16 vCPUs (Intel Xeon).", "Together these used 18 vCPU-minutes."]}}